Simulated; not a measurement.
{"formula": "BaAl4O7", "space_group": "Pnma", "property": "point defect", "of": {"defect": "Al vacancy", "site": ["Al", "8d", 0.1569, 0.0016, 0.7997]}, "method": {"name": "r²SCAN supercell at one k-point, searched from several starting structures in PBEsol, corrected for its size, and set against HSE06's band edges", "program": "VASP 6.6.1, with our DFT code for the band edges and the permittivity, and pydefect 0.10.1 for the correction", "known_error": "This sort of defect wasn't checked systematically, but donors' levels deeper than 0.1 eV were 0.4 eV from measured ones on average, and anion vacancies' 0.6 eV; formation energies were 0.5 eV off for Schottky and Frenkel pairs, nearly all in halides, and a like calculation of neutral oxygen vacancies was 0.8 eV off."}, "notes": ["Only the nearest neighbours are listed, so longer bonds may be left out.", "The remaining notes are on the crystal's structure and ground state.", "The gap in r²SCAN is typically 20 to 30% too narrow, by our tests."], "caution": "Some of these results are doubtful; see the notes after them.", "values": {"stable_charges": null, "transition_levels": null, "formation_energy_with_fermi_level_at_valence_band_top_eV": null, "formation_energy_with_fermi_level_in_mid_gap_eV": null}, "structure": {"cell": {"a": 10.264, "b": 12.891, "c": 4.898}, "sites": [["Ba", "4c", 0.1664, 0.25, 0.2266], ["Al", "8d", 0.0922, 0.6319, 0.2937], ["Al", "8d", 0.1569, 0.0016, 0.7997], ["O", "4c", 0.3384, 0.25, 0.7082], ["O", "8d", 0.0693, 0.1162, 0.8024], ["O", "8d", 0.1097, 0.6134, 0.6454], ["O", "8d", 0.1899, 0.5312, 0.1453]], "relaxed_in": "r²SCAN", "starting_structure": "a calculated one from the Materials Project"}, "ground_state": {"method": "r²SCAN", "program": "our DFT code", "energy_above_hull_meV_per_atom": 40, "magnetic_order": "none"}, "notes_on_the_results": {"notes": ["Charges from +3 to −3 were calculated, in a supercell of 96 atoms whose images lie 9.8 Å apart. There, at one mean-value k-point, away from Γ, VASP relaxed 52 defect structures with PBEsol, and then, with r²SCAN, the best at each charge that the defect held. A relaxation stops, often at its first step in the second functional, once it is predicted to gain under 4 meV more in the first or 8 meV in the second, and that gain is counted. One that runs out of steps may have up to 50 meV left. The size correction (after Kumagai and Oba) uses a static permittivity of 8.6 to 16.8 by axis. Of two sites it is on the one that is lowest at a charge of −3, by 0.80 eV in PBEsol. Its other charges were started only there, and on another site its levels may differ.", "The band edges are HSE06's, by our DFT code, 6.0 eV apart. Aligned by the mean electrostatic potential, HSE06's valence-band top lies 0.82 eV below r²SCAN's, and its conduction-band bottom 0.17 eV above r²SCAN's, whose gap is 5.05 eV with the supercell's settings. Unless it is said below, a deep level stays put while those edges move, so its depth changes by that edge's shift.", "The defect's levels aren't settled, since at a charge of +2 a run didn't finish or didn't settle, and at a charge of −1 the whole cell rearranged. Started from the same rearrangement, the perfect supercell gains nothing that matters in PBEsol, so the rearrangement is the defect's own, and reaches too far for this cell.", "The study goes on without counting those runs of the defect, so none of the numbers below is settled. That leaves no calculated state at a charge of +2, though one there may be stable. It may lie far lower, so any formation energy below may be far too high, and any charge beyond those that were calculated is a guess. As the Fermi level rises through the gap, the defect's charge goes from +3 to +1, then 0, then −2, then −3. (+3/+1) isn't settled: at a charge of +2, a state that holds its electron may be missing. Whatever that state's energy, the charges +3 and +1 cross 0.32 eV above the valence-band top and 5.71 eV below the conduction-band bottom. The charge of +1 may not be stable at all, since the state at a charge of +2 may lie lower. (+1/0) lies 1.83 eV above the valence-band top and 4.20 eV below the conduction-band bottom. (0/−2) isn't settled: it comes out 2.31 eV above the valence-band top and 3.73 eV below the conduction-band bottom, but would move towards the trapped hole's level by as much as that one is too deep, divided by its change of charge. The crossing (0/−3) doesn't depend on that, and lies 2.59 eV above the valence-band top. (−2/−3) lies 3.16 eV above the valence-band top and 2.87 eV below the conduction-band bottom: its hole traps itself on a single O (one with 1 Al and 2 Ba neighbours). That comes from the closed shell's own orbital, counted from the band edge, which avoids the self-interaction that spreads such a carrier. This level moves with that edge, so HSE06's shift is no part of its depth.", "At a charge of −3, its 4 nearest O (at first 1.73 to 1.79 Å away) move by 0.2 to 0.6 Å outwards. At a charge of 0, with one unpaired electron and 95% of the atoms' spin on two O, one O atom nearby moves 1.9 Å, into the empty site, and then has 1 O at 1.37 Å, while one other O atom moves 1.0 Å away from the site. At a charge of +1, one O atom nearby moves 1.9 Å, into the empty site, and then has 2 O at 1.44 to 1.49 Å, while one other O atom moves 1.0 Å away from the site. At a charge of +3, one O atom nearby moves 1.8 Å, into the empty site, and then has 2 O at 1.37 to 1.49 Å, while one other O atom moves 1.4 Å, and 4 atoms have between them formed 3 O–O bonds of 1.37 to 1.49 Å. At a charge of −2 the defect has the trapped hole. 84% of its orbital is on one O, with 10% on another O nearby. The first O's bond to Al, of 1.71 Å, lengthens by 0.06 Å, and its 2 bonds to Ba, of 2.53 to 2.60 Å, lengthen by between 0.21 and 0.39 Å.", "Formation energy, not settled: 2.99 eV with the Fermi level in mid-gap (1.94 eV at the valence-band top and −5.92 eV at the conduction-band bottom), under the conditions of growth that favour the defect most, with a chemical potential, counted from the element at 0 K, of −6.66 eV for Al, in equilibrium with O₂ gas at 1000 K and 1 bar, solid Ba₂Al₆O₁₁ (structure by analogy) and solid Ba₇Al₆₄O₁₀₃ from the Materials Project. Under the conditions that favour it least, it costs 6.60 eV more. Where the energy is below zero, the defect would form until it had moved the Fermi level. These energies put the crystal 40 meV per atom above its competing phases of other formulas, so it is taken as level with them, which narrows the chemical potentials' range or fixes them.", "At a charge of −2 the defect can capture an electron from the conduction-band bottom, which frees 2.87 eV. Its luminescence isn't settled, since its levels aren't, so these numbers are only for information. The atoms then move, by 5.5 amu^½ Å in mass-weighted distance, and give 1.46 eV to phonons, so the emission peaks at 1.42 eV. Of that relaxation, 0.50 eV is the correction for the cell's size, mostly for the ions' polarisation beyond it. The motion and its forces are only those within the cell. By the forces that set off that motion, the phonons' mean energy is 57 meV, and so the Huang–Rhys factor is 26. That makes the band 0.68 eV wide at half its height in the cold, and 0.76 eV at 300 K. The two states' parabolas cross 0.34 eV up, which is the classical barrier to capture without light. Any error in HSE06's gap passes into these energies.", "At a charge of +3, +1 and −1 at least one starting structure didn't settle, or rearranged the whole cell, and is left out. At a charge of −1 or above, the vacancy's holes can bond the anions around it in many ways. So further starting structures brought those anions together, or moved one towards the empty site. The most promising new structures, if any, were also relaxed in r²SCAN, and count where it finds them clearly lower. A still lower one isn't ruled out.", "These further numbers aren't settled. Another state at a charge of −1 isn't counted, since the whole cell rearranged. If it is counted, then by r²SCAN's own states, at +3, +1, 0, −1, −2 and −3, without the trapped one, (0/−1) lies 2.27 eV above the valence-band top, and (−1/−3) lies 2.75 eV above the valence-band top. With a calculated band mass of 0.42 free-electron masses, a hydrogen-like model would bind the electron at a charge of +2 by roughly 0.32 eV, though it doesn't hold for so tight an orbit.", "The remaining notes are on the crystal's structure and ground state.", "The crystal's relaxation began in space group Pmc2_1 with 48 atoms in the primitive cell, and ended within 0.03 Å of the higher symmetry of space group Pnma.", "Another structure of this formula, one built by analogy with a form of SrAl₄O₇, in space group C2/c, lies 24 meV per atom below the crystal."]}, "run_times": {"this_property": ["Our DFT code, r²SCAN single point (48 atoms, 16 k-points): 42 s on 4 vCPUs (Intel Xeon).", "Our DFT code, r²SCAN single point (48 atoms, 72 k-points): 41 s on 16 vCPUs (Intel Xeon).", "Our DFT code, HSE06 single point with band energies (48 atoms, 8 k-points, bands at 1 k-point): 91 s on 32 vCPUs (AMD EPYC).", "Our DFT code, r²SCAN single point with band energies (48 atoms, 32 k-points, bands at 4 k-points): 15 s on 16 vCPUs (AMD EPYC).", "Our DFT code, r²SCAN DFPT Γ-point phonons, permittivity and Born charges with their ground state (48 atoms, 16 k-points, further k-points of its own for the field's response): 4.8 min on 16 vCPUs (Intel Xeon).", "pydefect, finite-size charge corrections, 64 runs: 2 to 9 s each on 4 vCPUs, summing to 3.6 min.", "Its runs, timed or not, include those on the perfect crystal, and any on an element, but not those behind its hull of competing phases."]}}